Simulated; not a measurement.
{"formula": "BaCu3Zn2", "space_group": "Cmcm", "property": "electric field gradients and quadrupole couplings", "method": {"name": "r²SCAN", "program": "dft", "known_error": "In our tests on 74 crystals, 83 quadrupole couplings of various elements lay typically 10% from the measured ones, and within 25% four times in five, though small ones can be far off."}, "notes": ["The gradients are for atoms at rest. Vzz is the tensor's principal value of largest size. A coupling is the size of eQVzz/h, for the isotope's tabulated quadrupole moment Q (Stone, IAEA, INDC(NDS)-0833, 2021). A site's number counts its element's sites in the structure's order."], "caution": "Some of these results are doubtful; see the notes after them.", "values": {"sites": {"Ba": {"Vzz_1e21_V_per_m2": -8.92, "asymmetry": 0.57, "isotope": "137Ba", "quadrupole_coupling_size_MHz": 50.9, "highest_NQR_line_MHz": 26.8}, "Cu1": {"Vzz_1e21_V_per_m2": -3.6, "asymmetry": 0.67, "Vzz_axis": "along a", "isotope": "63Cu", "quadrupole_coupling_size_MHz": 19.1, "highest_NQR_line_MHz": 10.3}, "Cu2": {"Vzz_1e21_V_per_m2": 4.48, "asymmetry": 0.39, "Vzz_axis": "at 70° to its shortest bond (to Zn)", "isotope": "63Cu", "quadrupole_coupling_size_MHz": 23.8, "highest_NQR_line_MHz": 12.2}, "Zn": {"Vzz_1e21_V_per_m2": 2.23, "asymmetry": 0.72, "isotope": "67Zn", "quadrupole_coupling_size_MHz": 6.57, "highest_NQR_line_MHz": 1.82}}}, "structure": {"cell": {"a": 10.361, "b": 8.176, "c": 5.155}, "sites": [["Ba", "4c", 0, 0.1743, 0.25], ["Cu", "4c", 0, 0.5783, 0.25], ["Cu", "8g", 0.1976, 0.7643, 0.25], ["Zn", "8e", 0.2963, 0, 0]], "relaxed_in": "r²SCAN", "starting_structure": "a calculated one from the Alexandria database"}, "ground_state": {"method": "r²SCAN", "program": "dft", "energy_above_hull_meV_per_atom": 3, "magnetic_order": "none"}, "notes_on_the_results": {"notes": ["By Löwdin's projections, Cu1's d orbitals hold 9.81 electrons, and dxy + dx²−y² − (dxz + dyz)/2 − dz² is +0.02, with z along the axis of Vzz; Cu2's d orbitals hold 9.81 electrons, and dxy + dx²−y² − (dxz + dyz)/2 − dz² is −0.02, with z along the axis of Vzz. These counts move charge from anions to cations, so they compare only between sites with like neighbours, and to about 0.03 electron. A positive imbalance makes Vzz more positive, but uneven p orbitals, which aren't counted, often outweigh it.", "At Ba and Zn, a coarser mesh of k-points may change the gradient by up to a quarter, or by 0.04 × 10²¹ V/m² where it is small."]}, "run_times": {"this_property": ["r²SCAN single point with electric field gradients, 2 runs (12 atoms): 14 s (448 k-points) and 26 s (864 k-points) on 16 vCPUs (AMD EPYC).", "r²SCAN single point (12 atoms, 448 k-points): 20 s on 16 vCPUs (AMD EPYC).", "Together these used 16 vCPU-minutes."]}}